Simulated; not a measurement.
{"formula": "Y2WO6", "space_group": "P2_12_12_1", "property": "band gap", "method": {"name": "HSE06, without phonons or spin–orbit coupling, but for the values that name the coupling", "program": "dft"}, "notes": ["The change that spin–orbit coupling makes to the gap is from HSE06 made self-consistent with it.", "Coordinates of k are in the reciprocal axes of the conventional cell.", "The remaining notes are on the crystal's structure and ground state.", "A real form can lie above another if it is made at high pressure or temperature. DFT can also misrank two forms, as r²SCAN puts rutile above anatase, and hcp Co above bcc."], "structure": {"cell": {"a": 5.22, "b": 9.049, "c": 9.905}, "sites": [["Y", "4a", 0.0196, 0.103, 0.4656], ["Y", "4a", 0.0369, 0.2195, 0.8719], ["W", "4a", 0.0392, 0.495, 0.3471], ["O", "4a", 0.0827, 0.8439, 0.0307], ["O", "4a", 0.1749, 0.9528, 0.2965], ["O", "4a", 0.1831, 0.6374, 0.8194], ["O", "4a", 0.1932, 0.6392, 0.2365], ["O", "4a", 0.2307, 0.1129, 0.0679], ["O", "4a", 0.2525, 0.4102, 0.9936]], "relaxed_in": "r²SCAN", "starting_structure": "a measured one from the Crystallography Open Database"}, "values": {"band_gap_eV": 5.01, "gap_type": "indirect, but nearly direct", "valence_top_at": "zone-boundary point k = (0, 0.5, 0)", "conduction_bottom_at": "zone-boundary point k = (0, 0.5, 0.5)", "least_direct_gap_eV": 5.02, "least_direct_gap_at": "zone-boundary point k = (0, 0.5, 0.5)", "band_gap_with_spin_orbit_eV": 4.94, "gap_type_with_spin_orbit": "direct, or nearly so", "least_direct_gap_with_spin_orbit_eV": 4.94}, "ground_state": {"method": "r²SCAN", "program": "dft", "energy_above_hull_meV_per_atom": 16, "band_gap_eV": 3.91, "band_gap_with_spin_orbit_eV": 3.83, "magnetic_order": "none"}, "notes_on_the_results": {"notes": ["The remaining notes are on the crystal's structure and ground state.", "The crystal lies 16 meV per atom above another structure of this formula, one from the Materials Project in space group P2/c."], "on_the_method": {"known_error": "In our tests on 35 oxides of early transition metals to which it gave over 4 eV, HSE06's gap was always wider than the measured one, mostly an edge of absorption, by 1.0 eV on average."}}, "run_times": {"this_property": ["HSE06 single point with band energies, 2 runs (36 atoms): 51 s (8 k-points, bands at 2 k-points) and 68 s (12 k-points, bands at 3 k-points) on 16 vCPUs (AMD EPYC).", "HSE06+SOC single point with band energies (36 atoms, 8 k-points, bands at 2 k-points): 4.2 min on 32 vCPUs (AMD EPYC).", "Together these used 2.8 vCPU-hours."]}}